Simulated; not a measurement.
{"formula": "LaCr3Ti4O12", "space_group": "Im-3", "property": "band gap", "method": {"name": "HSE06, without phonons or spin–orbit coupling", "program": "dft", "known_error": "In our tests HSE06 and r²SCAN disagreed on which magnets are half-metals, as on Co₂MnSi and Co₂FeSi, and we have no test of one spin's gap against measurement."}, "notes": ["HSE06 exaggerates a metal's splitting of the spins, and can make a half-metal of one that really has no such gap, or no moments.", "The calculation keeps the crystal's symmetry, so it could miss a gap that needs orbitals or charges to order, or atoms to pair.", "The remaining notes are on the crystal's structure and ground state.", "r²SCAN+U can choose the wrong magnetic order, or give one to a crystal that really has none."], "caution": "Some of these results are doubtful; see the notes after them.", "structure": {"cell": {"a": 7.544}, "sites": [["La", "2a", 0, 0, 0], ["Cr", "6b", 0, 0.5, 0.5], ["Ti", "8c", 0.25, 0.25, 0.25], ["O", "24g", 0, 0.1822, 0.2989]], "relaxed_in": "r²SCAN+U (U = 1 eV on Cr and 1.4 eV on Ti)", "starting_structure": "a calculated one from the Open Quantum Materials Database"}, "values": {"band_gap_eV": 0.0, "gap_of_one_spin_eV": 4.47, "sizes_of_the_largest_moments_within_atomic_spheres_μB": {"Cr": 3.12, "Ti": 0.21}}, "ground_state": {"method": "r²SCAN+U", "program": "dft", "energy_above_hull_meV_per_atom": 29, "band_gap_eV": 0.0, "magnetic_order": "ferromagnetic", "kind_of_order_is_decided_in_this_method": false}, "notes_on_the_results": {"notes": ["Those differ slightly, which adds to the error of any difference between the runs, and can by itself fail a check.", "It is a half-metal in HSE06: the minority spin has a gap of 4.47 eV, with the Fermi level about 4.1 eV above the gap's lower edge.", "In r²SCAN+U it is a half-metal too.", "The remaining notes are on the crystal's structure and ground state.", "The lowest calculated mixture of competing phases rests on the fitted energy of Cr, with which that metal's compounds are usually off by 0.1 eV for each of its atoms, and seldom by over 0.3. Alloys and other metal-rich compounds of Cr are left out in r²SCAN+U, and one of them might lower the mixture.", "The magnetic order is undecided, since the lowest states are too close to rank with confidence.", "The crystal comes out as a metal with its U, which suits insulators: a U favours moments, and an order of charges or orbitals that would open a gap can be missed."]}, "run_times": {"this_property": ["HSE06 single point with band energies, 2 runs (20 atoms, 4×4×4 k-mesh, bands at 1 k-point, spin-polarised): 39 to 81 s each on 16 vCPUs (AMD EPYC).", "PBEsol+U single point (20 atoms, 3×3×3 k-mesh, spin-polarised): 8 s on 4 vCPUs (AMD EPYC).", "PBEsol+U search for the lowest filling of the orbitals (20 atoms, 3×3×3 k-mesh, spin-polarised, light settings): 6.6 min on 4 vCPUs (AMD EPYC).", "PBEsol+U single point (20 atoms, 3×3×3 k-mesh, spin-polarised): 11 s on 4 vCPUs (AMD EPYC).", "Together these used 60 vCPU-minutes."]}}